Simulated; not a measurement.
{"formula": "MgAl", "space_group": "I4_1/a", "property": "plasma frequency and Fermi velocity", "method": {"name": "r²SCAN", "program": "The DFT code and BoltzTraP2 26.3.1", "known_error": "In our tests on 28 metals, its plasma frequencies missed the measured ones by 13% in the median and were mostly too high, most of all in the magnets Fe and FeSn, at 1.7 and 2.6 times the measured."}, "notes": ["BoltzTraP2 interpolated the bands from 644 irreducible k-points. The sums over the Fermi surface are at 300 K, without spin–orbit coupling. The plasma frequency is Drude's, unscreened. All electrons are taken to have one mean free path λ, which isn't calculated. Correlations that make electrons heavier are left out."], "caution": "The crystal's structure or ground state is in some doubt; see the notes after the results.", "structure": {"origin_choice": 2, "cell": {"a": 10.592, "c": 5.725}, "sites": [["Mg", "16f", 0.0724, 0.1147, 0.4037], ["Al", "16f", 0.1069, 0.0486, 0.8893]], "relaxed_in": "r²SCAN", "starting_structure": "a guess, made by putting other elements into another crystal's structure, and relaxing or resizing it with learned potentials"}, "values": {"plasma_frequency_eV": 4.85, "rms_fermi_velocity_1e5_m_per_s": 6.99, "resistivity_times_mean_free_path_1e-16_ohm_m2": 15.8, "lowest_plasma_frequency_eV": 4.24, "highest_plasma_frequency_eV": 5.13, "resistivity_times_mean_free_path_along_best_axis_1e-16_ohm_m2": 14.5, "resistivity_times_mean_free_path_along_worst_axis_1e-16_ohm_m2": 19.1}, "ground_state": {"method": "r²SCAN", "program": "dft", "energy_above_hull_meV_per_atom": 40, "magnetic_order": "none"}, "notes_on_the_results": {"notes": ["The plasma frequency is 5.13 eV in the ab plane and 4.24 along c, with a root mean square of 4.85. On their own k-mesh, these sums have 0.37 states per eV and atom at the Fermi level.", "The resistivity times λ is 14.5 × 10⁻¹⁶ Ω m² in the ab plane and 19.1 along c, with a harmonic mean of 15.8.", "The remaining notes are on the crystal's structure and ground state.", "Another structure of this formula, one from the Materials Project in space group P4/mmm, lies 16 meV per atom below the crystal."]}, "run_times": {"this_property": ["r²SCAN single point with band energies, 7 runs (16 atoms, 160 k-points): from 4 s (bands at 42 k-points) to 24 s (bands at 320 k-points) on 16 vCPUs, summing to 1.7 min.", "BoltzTraP2, band interpolation and Boltzmann transport, 4 runs (16 atoms, 8 bands): from 6 s (644 irreducible k-points) to 10 s (112 irreducible k-points) on 4 vCPUs (AMD EPYC), summing to 32 s.", "Together these used 29 vCPU-minutes."]}}